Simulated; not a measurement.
{"material": "amorphous Y₀.₉Ga₀.₁O₁.₅ on monolayer MoS₂", "family": "amorphous insulators on monolayer channels", "design": {"channel": "MoS2", "host": "Y", "guest": "Ga", "share": 0.1, "nitrogen": 0}, "what": "one cell of amorphous Y₀.₉Ga₀.₁O₁.₅", "formula": "Ga4Y36O60", "method": "Quenched from the melt with the learned potential PET-MAD, which also gave the vibrations, and relaxed with its cell in r²SCAN (our DFT code). The gap with vibrations is from one snapshot, so its difference from the gap at rest is noisy. A gap is at Γ. It passes over one filled level for every 20 anions, and up to as many empty ones that are spread over fewer than ten atoms. The optical permittivity is from r²SCAN in VASP.", "check_against_measurements": {"summary": "This method failed its check, against 20 barriers for holes by photoemission on MoS₂ and WS₂ of one or more layers. A change of insulator was 1.31 eV off (root mean square), where 0.5 was allowed and predicting no change gives 1.28. The values were 1.0 eV off, and the worst, one each of TiO₂ and ZnO, 2.5 eV. Three changes of channel on silica were 0.95 eV off, against 0.57. Six conduction edges by internal photoemission were from 0.4 eV too low to 1.4 eV too high. These figures are from before hydrogen was tethered to the anions in the melt. The channel's gap, which the barrier for electrons subtracts, is unchecked, as are the density, the permittivity and the bonds.", "properties": {}}, "caveats": ["By our own rule, a cell is partly crystallised if its cations' strongest Bragg peak is over half a perfect crystal's. Glassy ones have 0.15 to 0.4 of it, and some lie between.", "The hybrid's gaps of these glasses can miss those of real films by about 2 eV either way. Silica's is 9.9 eV against a measured 8.9 (Afanas'ev and Stesmans, 2000)."], "quench_ps": 13.8, "partly_crystallised": false, "density_g_cm3": 4.786, "optical_permittivity_zz": 3.65, "gap_ev": {"r2scan": 3.909, "hse06": 4.913, "dielectric_dependent_pbe0": 5.861, "dielectric_dependent_pbe0_with_vibrations": 5.588}, "cations": {"Ga": {"anions_around": 4.0, "median_bond_angstrom": 1.858}, "Y": {"anions_around": 6.194, "median_bond_angstrom": 2.282}}, "largest_force_left_ev_angstrom": 0.056, "structure_from_learned_potential": {"lattice_angstrom": [[11.555, 0.0, 0.0], [0.0, 11.555, 0.0], [0.0, 0.0, 11.555]], "sites_fractional": [["Ga", 0.4473, 0.3629, 0.229], ["Y", 0.3044, 0.4759, 0.8142], ["Ga", 0.8268, 0.5373, 0.6805], ["Y", 0.5627, 0.3263, 0.7377], ["Y", 0.0918, 0.7311, 0.0792], ["O", 0.9146, 0.3935, 0.921], ["O", 0.2964, 0.3994, 0.2681], ["Y", 0.5806, 0.0188, 0.192], ["O", 0.8627, 0.1457, 0.8977], ["O", 0.9949, 0.1958, 0.6436], ["O", 0.307, 0.6263, 0.1229], ["O", 0.9212, 0.4235, 0.6227], ["O", 0.5359, 0.3808, 0.3586], ["Y", 0.8435, 0.0295, 0.3284], ["O", 0.2117, 0.116, 0.7813], ["O", 0.7979, 0.9493, 0.6894], ["O", 0.8188, 0.6223, 0.2976], ["O", 0.785, 0.3793, 0.3779], ["Y", 0.5777, 0.6022, 0.7209], ["O", 0.3536, 0.9322, 0.5693], ["Y", 0.678, 0.0911, 0.8642], ["O", 0.4514, 0.939, 0.3057], ["Ga", 0.018, 0.501, 0.8637], ["O", 0.2489, 0.4837, 0.5145], ["Y", 0.1378, 0.9737, 0.8848], ["O", 0.063, 0.3441, 0.1557], ["Y", 0.1997, 0.4621, 0.0991], ["Y", 0.8679, 0.2798, 0.7675], ["O", 0.9849, 0.8309, 0.9627], ["O", 0.9883, 0.8603, 0.2054], ["O", 0.2193, 0.6259, 0.7288], ["O", 0.4983, 0.2102, 0.1846], ["O", 0.3522, 0.3423, 0.696], ["Y", 0.879, 0.8101, 0.809], ["O", 0.9424, 0.6136, 0.7681], ["Y", 0.4772, 0.7974, 0.4499], ["Y", 0.9513, 0.0062, 0.603], ["Y", 0.3576, 0.8043, 0.1888], ["O", 0.5371, 0.4225, 0.1086], ["O", 0.7498, 0.9081, 0.9306], ["Y", 0.3873, 0.0507, 0.7294], ["O", 0.4508, 0.6955, 0.8549], ["O", 0.8092, 0.3745, 0.1359], ["O", 0.738, 0.6149, 0.5797], ["O", 0.0695, 0.6043, 0.2251], ["Y", 0.9291, 0.4656, 0.2559], ["Y", 0.9308, 0.2346, 0.0584], ["Y", 0.9151, 0.2906, 0.486], ["O", 0.3123, 0.9107, 0.837], ["O", 0.1093, 0.5702, 0.97], ["Y", 0.7221, 0.4444, 0.9778], ["O", 0.7068, 0.2047, 0.6955], ["O", 0.624, 0.9079, 0.5175], ["Y", 0.6805, 0.7156, 0.1957], ["O", 0.5616, 0.9609, 0.7561], ["O", 0.5531, 0.0333, 0.0064], ["O", 0.1181, 0.4108, 0.7706], ["O", 0.6513, 0.2772, 0.9339], ["O", 0.2443, 0.2213, 0.4918], ["Y", 0.3293, 0.7719, 0.7124], ["Y", 0.8689, 0.9551, 0.0611], ["Y", 0.3582, 0.0651, 0.4315], ["O", 0.5503, 0.4517, 0.5879], ["O", 0.8335, 0.1209, 0.4924], ["O", 0.9311, 0.904, 0.4466], ["O", 0.0416, 0.0686, 0.0429], ["Y", 0.0967, 0.5461, 0.611], ["Y", 0.1162, 0.0067, 0.2008], ["Y", 0.6515, 0.0974, 0.5379], ["Y", 0.4744, 0.5874, 0.0186], ["O", 0.2526, 0.1016, 0.2794], ["O", 0.6854, 0.7512, 0.7719], ["O", 0.6611, 0.1126, 0.3439], ["O", 0.4756, 0.1712, 0.5479], ["O", 0.739, 0.8967, 0.2062], ["O", 0.5022, 0.4713, 0.855], ["O", 0.6671, 0.6173, 0.0304], ["O", 0.0336, 0.9074, 0.7425], ["O", 0.0046, 0.1373, 0.3089], ["Y", 0.3966, 0.3617, 0.51], ["Y", 0.474, 0.2532, 0.996], ["Ga", 0.6603, 0.8682, 0.6652], ["Y", 0.9555, 0.7443, 0.3575], ["O", 0.7287, 0.455, 0.7773], ["O", 0.5737, 0.6678, 0.342], ["O", 0.3152, 0.7395, 0.3582], ["O", 0.471, 0.7043, 0.6098], ["O", 0.5178, 0.7826, 0.096], ["O", 0.0773, 0.6591, 0.4671], ["Y", 0.1757, 0.2535, 0.6708], ["Y", 0.5627, 0.847, 0.9192], ["O", 0.4833, 0.178, 0.8243], ["Y", 0.1551, 0.2613, 0.32], ["Y", 0.2175, 0.5851, 0.3596], ["Y", 0.6836, 0.2779, 0.2478], ["Y", 0.6584, 0.5232, 0.434], ["O", 0.2118, 0.8763, 0.0934], ["O", 0.3205, 0.3842, 0.9849], ["O", 0.0395, 0.3944, 0.3959], ["O", 0.7994, 0.1246, 0.1514]]}, "structure_after_r2scan": {"lattice_angstrom": [[11.488, 0.115, 0.2], [0.115, 11.4, -0.032], [0.2, -0.032, 11.766]], "sites_fractional": [["Ga", 0.4521, 0.3692, 0.2282], ["Y", 0.3011, 0.4669, 0.8177], ["Ga", 0.8304, 0.5363, 0.6775], ["Y", 0.5625, 0.3252, 0.7386], ["Y", 0.0975, 0.7351, 0.0784], ["O", 0.9117, 0.392, 0.9171], ["O", 0.2966, 0.4025, 0.2626], ["Y", 0.5743, 0.0138, 0.1958], ["O", 0.8718, 0.1406, 0.8906], ["O", 0.9934, 0.1929, 0.6338], ["O", 0.3044, 0.6273, 0.1119], ["O", 0.9297, 0.4216, 0.6195], ["O", 0.5366, 0.3873, 0.3558], ["Y", 0.8452, 0.0261, 0.3262], ["O", 0.2027, 0.1301, 0.7663], ["O", 0.7893, 0.9541, 0.6903], ["O", 0.8159, 0.6209, 0.2955], ["O", 0.7886, 0.3755, 0.3737], ["Y", 0.5816, 0.602, 0.7232], ["O", 0.3514, 0.9344, 0.5737], ["Y", 0.6819, 0.0865, 0.8566], ["O", 0.4504, 0.9314, 0.316], ["Ga", 0.0147, 0.5026, 0.8667], ["O", 0.2404, 0.475, 0.5233], ["Y", 0.1188, 0.9933, 0.8685], ["O", 0.0641, 0.3387, 0.1511], ["Y", 0.2003, 0.4607, 0.0986], ["Y", 0.8673, 0.2792, 0.762], ["O", 0.9918, 0.8349, 0.9587], ["O", 0.982, 0.8682, 0.2053], ["O", 0.2295, 0.6293, 0.7362], ["O", 0.5035, 0.2123, 0.1891], ["O", 0.3538, 0.3374, 0.6945], ["Y", 0.8797, 0.8124, 0.8092], ["O", 0.9418, 0.6141, 0.7683], ["Y", 0.4732, 0.7938, 0.4576], ["Y", 0.9456, 0.0043, 0.5958], ["Y", 0.3573, 0.7929, 0.206], ["O", 0.5351, 0.4255, 0.1023], ["O", 0.7552, 0.9094, 0.9306], ["Y", 0.3823, 0.0607, 0.7301], ["O", 0.4566, 0.7074, 0.8608], ["O", 0.8065, 0.3772, 0.1324], ["O", 0.742, 0.6119, 0.5776], ["O", 0.0686, 0.6077, 0.2258], ["Y", 0.9286, 0.4625, 0.2511], ["Y", 0.9333, 0.2378, 0.0491], ["Y", 0.9208, 0.2875, 0.4778], ["O", 0.2934, 0.9259, 0.8382], ["O", 0.1035, 0.5664, 0.9732], ["Y", 0.7205, 0.4437, 0.9771], ["O", 0.7085, 0.2015, 0.6934], ["O", 0.6216, 0.903, 0.5235], ["Y", 0.6781, 0.7132, 0.1947], ["O", 0.5532, 0.9534, 0.7648], ["O", 0.5583, 0.0391, 0.0106], ["O", 0.1167, 0.4161, 0.7693], ["O", 0.6548, 0.2757, 0.9277], ["O", 0.2487, 0.2252, 0.483], ["Y", 0.3364, 0.7793, 0.7278], ["Y", 0.8703, 0.957, 0.0613], ["Y", 0.3577, 0.0639, 0.4356], ["O", 0.5542, 0.4497, 0.588], ["O", 0.8305, 0.1211, 0.4876], ["O", 0.924, 0.8994, 0.4444], ["O", 0.0456, 0.0713, 0.0425], ["Y", 0.0995, 0.5625, 0.6246], ["Y", 0.1166, 0.0104, 0.1994], ["Y", 0.6516, 0.0922, 0.5378], ["Y", 0.472, 0.5914, 0.0136], ["O", 0.256, 0.0941, 0.2806], ["O", 0.6927, 0.7479, 0.7724], ["O", 0.6593, 0.1053, 0.3432], ["O", 0.4747, 0.1692, 0.5498], ["O", 0.7356, 0.8956, 0.2009], ["O", 0.4974, 0.4752, 0.8516], ["O", 0.6661, 0.6236, 0.0237], ["O", 0.0265, 0.9088, 0.7331], ["O", 0.0076, 0.1404, 0.3222], ["Y", 0.4027, 0.3613, 0.5126], ["Y", 0.4795, 0.2446, 0.0001], ["Ga", 0.6558, 0.8638, 0.6684], ["Y", 0.9526, 0.7396, 0.3545], ["O", 0.7305, 0.4544, 0.775], ["O", 0.5741, 0.6683, 0.3438], ["O", 0.3158, 0.718, 0.3692], ["O", 0.4788, 0.7104, 0.6189], ["O", 0.517, 0.7881, 0.1042], ["O", 0.0669, 0.6567, 0.4717], ["Y", 0.1694, 0.2663, 0.6545], ["Y", 0.5725, 0.8463, 0.9286], ["O", 0.484, 0.1775, 0.8276], ["Y", 0.1615, 0.2601, 0.3159], ["Y", 0.2046, 0.5705, 0.3673], ["Y", 0.6882, 0.2731, 0.2491], ["Y", 0.6627, 0.5246, 0.4341], ["O", 0.2165, 0.8695, 0.1186], ["O", 0.3194, 0.3752, 0.9838], ["O", 0.0433, 0.3985, 0.3849], ["O", 0.8108, 0.128, 0.1549]]}, "run_times": ["r²SCAN and HSE06 on the channel in our DFT code, 2 runs (3 to 12 atoms): 8 to 30 s each on 16 vCPUs (AMD EPYC, Intel Xeon).", "melt, quench and vibrations of the glass with PET-MAD, 6 runs (100 atoms): 735 to 2,559 s each on 4 vCPUs (AMD EPYC, Intel Xeon).", "r²SCAN relaxation of the glass in our DFT code, 6 runs (100 atoms): 115 to 402 s each on 16 vCPUs (AMD EPYC, Intel Xeon).", "levels of the glass in our DFT code, once with HSE06 and twice with dielectric-dependent PBE0, 6 runs (100 atoms): 218 to 368 s each on 16 vCPUs (AMD EPYC).", "melt and quench of the film with PET-MAD, 16 runs (122 atoms): 1,410 to 2,651 s each on 4 vCPUs (AMD EPYC).", "relaxation of the sheet on the film with PET-MAD and D3, 16 runs (158 atoms): 392 to 1,080 s each on 4 vCPUs (AMD EPYC).", "r²SCAN+rVV10 relaxation of the stack in our DFT code, 16 runs (158 atoms): 68 to 136 s each on 16 vCPUs (AMD EPYC, Intel Xeon)."]}